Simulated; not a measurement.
{"formula": "CoCrCl6", "space_group": "C2", "property": "Bader charges", "method": {"name": "r²SCAN+U+rVV10 (U = 2.3 eV on Co and 1 eV on Cr), with Bader's analysis of the density", "program": "our DFT code", "known_error": "In our tests on over 100 crystals, our DFT code's and VASP's mean charges of an element differed by 0.01 e in the median, and by about 0.3 e at most, in perchlorates, where our DFT code's match a calculation with all the electrons."}, "notes": ["A Bader charge is not an oxidation state: in a salt it's usually smaller, and in an alloy it also counts how the atoms share the space.", "Our own script averages the atoms' charges, and gives any maximum of the density on a bond between two like atoms of a non-metal or metalloid to those atoms.", "The remaining notes are on the crystal's structure and ground state.", "In our tests on five chlorides and bromides, the gap in r²SCAN with a U was up to 1.5 eV too narrow.", "r²SCAN+U+rVV10 can choose the wrong magnetic order, or give one to a crystal that really has none."], "caution": "The crystal's structure or ground state is in some doubt; see the notes after the results.", "values": {"mean_charges_e": {"Co": 1.22, "Cr": 1.65, "Cl": -0.48}, "mean_basin_volumes_Å3": {"Co": 8.6, "Cr": 9.0, "Cl": 25.5}}, "structure": {"cell": {"a": 5.866, "b": 10.159, "c": 6.026, "beta": 108.22}, "sites": [["Co", "2a", 0, 0, 0], ["Cr", "2a", 0, 0.3332, 0], ["Cl", "4c", 0.2187, 0.1617, 0.2301], ["Cl", "4c", 0.2425, 0.9923, 0.7729], ["Cl", "4c", 0.2426, 0.8461, 0.2285]], "relaxed_in": "r²SCAN+U+rVV10 (U = 2.3 eV on Co and 1 eV on Cr)", "starting_structure": "a calculated one from the Open Quantum Materials Database"}, "ground_state": {"method": "r²SCAN+U+rVV10", "program": "our DFT code", "energy_above_hull_meV_per_atom": 46, "magnetic_order": "ferromagnetic", "kind_of_order_is_decided_in_this_method": false}, "notes_on_the_results": {"notes": ["The remaining notes are on the crystal's structure and ground state.", "The magnetic order is undecided, since the lowest states are too close to rank with confidence.", "The gap depends on the order: in r²SCAN+U+rVV10 and on the same k-points, another state, with opposed spins and no net moment, has a gap that is 0.15 eV wider."]}, "run_times": {"this_property": ["Our DFT code, r²SCAN+U+rVV10 single point with Bader charges (8 atoms, 384 k-points, spin-polarised): 1.7 min on 16 vCPUs (Intel Xeon)."]}}